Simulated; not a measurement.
{"formula": "Ba4ZrTi3O12", "space_group": "R-3m", "property": "relaxed structure and formation energy", "method": {"name": "r²SCAN", "program": "dft", "known_error": "On oxides and halides in our tests, it missed measured formation enthalpies by 0.07 eV per atom and volumes by 1% on average. Its competing phases and elements may have used one too. Put on one zero, their energies agreed within 0.13 meV per atom in nine of ten, but about one magnetic run in fifty ended in another state."}, "notes": ["A learned potential took the relaxation's first steps, and DFT finished it. No distortion of lower symmetry was looked for, except any that an order of spins or orbitals brings, so the crystal may be unstable against one.", "The hull is built from a list of measured and predicted phases of these elements, in the same method. Most of those were relaxed by a learned potential and then loosely by DFT, which in a few left the potential's cell as it was.", "In our tests the cohesive energies of 22 transition metals missed by 0.4 eV per atom on average, and a compound carries its elements' errors in proportion.", "A label such as Ba1 counts that element's sites, in the structure's order.", "Our list of phases has no other structure of this formula, so none was compared.", "The gap in r²SCAN is typically 20 to 30% too narrow, by our tests."], "structure": {"cell": {"a": 5.836, "c": 28.728}, "sites": [["Ba", "6c", 0, 0, 0.1321], ["Ba", "6c", 0, 0, 0.28], ["Zr", "3a", 0, 0, 0], ["Ti", "3b", 0, 0, 0.5], ["Ti", "6c", 0, 0, 0.4076], ["O", "18h", 0.1496, 0.8504, 0.4568], ["O", "18h", 0.1633, 0.8367, 0.6249]], "relaxed_in": "r²SCAN", "before_relaxation": {"source": "a calculated one from the Open Quantum Materials Database", "space_group": "R-3m", "cell": {"a": 5.83, "c": 28.84}, "sites": [["Ba", "6c", 0, 0, 0.1319], ["Ba", "6c", 0, 0, 0.2809], ["Zr", "3a", 0, 0, 0], ["Ti", "3b", 0, 0, 0.5], ["Ti", "6c", 0, 0, 0.4085], ["O", "18h", 0.1517, 0.8483, 0.4569], ["O", "18h", 0.1633, 0.8367, 0.6248]]}}, "values": {"formation_energy_eV_per_atom": -3.43, "energy_above_hull_meV_per_atom": 25, "cohesive_energy_eV_per_atom": 6.53, "band_gap_eV": 2.55, "gap_is_direct": true, "least_direct_gap_eV": 2.55, "density_g_per_cm3": 5.74, "volume_Å3_per_atom": 14.12, "magnetic_order": "none", "dimensions_of_bonding": 3, "is_polar": false, "nearest_neighbours_Å": {"Ti–O": 1.9, "Zr–O": 2.1, "Ba–O": 2.74}, "neighbours": {"Ba1 and Ba2": "12 O at 2.74 to 3.19 Å", "Zr": "6 O at 2.10 Å [ZrO₆ octahedron]", "Ti1": "6 O at 1.96 Å [TiO₆ octahedron, angles 84 to 96°]", "Ti2": "6 O (3 at 1.90 and 3 at 2.07 Å) [TiO₆ octahedron, angles 79 to 98°]", "O1": "2 Ti at 1.96 and 2.07 Å (82° apart) and 4 Ba (1 at 2.74, 1 at 2.91 and 2 at 2.93 Å)", "O2": "1 Ti at 1.90 Å, 1 Zr at 2.10 Å (Ti–O–Zr 175°) and 4 Ba (2 at 2.94, 1 at 3.11 and 1 at 3.19 Å)"}, "shortest_distances_of_other_pairs_Å": {"Ti–Ti": 2.65, "Ba–Ti": 3.42, "Ba–Zr": 3.7, "Ba–Ba": 3.91, "Zr–Ti": 3.99}, "lowest_mixture_of_other_formulas": [{"formula": "BaTiO3", "space_group": "R3m", "share_of_atoms": 0.75, "formation_energy_eV_per_atom": -3.408, "structure_is_from": "the Materials Project"}, {"formula": "BaZrO3", "space_group": "Pm-3m", "share_of_atoms": 0.25, "formation_energy_eV_per_atom": -3.596, "structure_is_from": "the Materials Project"}], "energy_above_that_mixture_meV_per_atom": 25}, "notes_on_the_results": {"notes": ["Through its 12 O, Ba1 shares faces with 7 Ba, 1 Zr and 6 Ti, and corners with 9 Ba and 3 Ti. Through its 12 O, Ba2 shares faces with 7 Ba, 3 Zr and 4 Ti, and corners with 9 Ba and 3 Ti. Through its 6 O, Zr shares faces with 8 Ba, and corners with 6 Ti. Through its 6 O, Ti1 shares faces with 6 Ba and 2 Ti, and corners with 6 Ba. Through its 6 O, Ti2 shares faces with 7 Ba and 1 Ti, and corners with 3 Ba and 3 Zr.", "The formation energy is relative to bcc Ba, ω-Zr (lower in r²SCAN than its usual form), ω-Ti (lower in r²SCAN than its usual form) and O₂ molecules.", "No moments survive from a start with parallel spins.", "The band gap is direct, at Γ."]}, "run_times": {"relaxation_and_ground_state": ["The learned potential PET-MAD, first guess at the structure, which DFT may not use (20 atoms): 15 s on 4 vCPUs (Intel Xeon).", "r²SCAN single point, 2 runs (20 atoms): 11 s (32 k-points, spin-polarised) and 14 s (196 k-points) on 4 vCPUs (AMD EPYC).", "r²SCAN relaxation (20 atoms, 32 k-points, 8 steps): 15 s on 4 vCPUs (AMD EPYC).", "r²SCAN single point with band energies (20 atoms, 32 k-points, bands at 39 k-points): 7 s on 16 vCPUs (AMD EPYC).", "r²SCAN single point with band energies (20 atoms, 32 k-points, bands at 3 k-points): 8 s on 4 vCPUs (AMD EPYC).", "Together these used 6.1 vCPU-minutes."]}}